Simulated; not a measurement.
{"formula": "LiBi2TaS6", "space_group": "R3", "property": "Bader charges", "method": {"name": "r²SCAN, with Bader's analysis of the density", "program": "our DFT code", "known_error": "In our tests on over 100 crystals, our DFT code's and VASP's mean charges of an element differed by 0.01 e in the median, and by about 0.3 e at most, in perchlorates, where our DFT code's match a calculation with all the electrons."}, "notes": ["A Bader charge is not an oxidation state: in a salt it's usually smaller, and in an alloy it also counts how the atoms share the space.", "Our own script averages the atoms' charges, and gives any maximum of the density on a bond between two like atoms of a non-metal or metalloid to those atoms.", "The values leave out spin–orbit coupling.", "The remaining notes are on the crystal's structure and ground state.", "Without spin–orbit coupling, the gap in r²SCAN of a compound of Pb, Bi or Po can be far wider than the real one, as it is in PbTe and Bi₂Te₃.", "With spin–orbit coupling a gap in r²SCAN is usually too narrow, so it needn't be nearer the real one than the gap without."], "structure": {"cell": {"a": 6.785, "c": 17.608}, "sites": [["Li", "3a", 0, 0, 0], ["Bi", "3a", 0, 0, 0.2165], ["Bi", "3a", 0, 0, 0.7127], ["Ta", "3a", 0, 0, 0.5104], ["S", "9b", 0.0309, 0.6333, 0.2738], ["S", "9b", 0.0687, 0.3388, 0.1106]], "relaxed_in": "r²SCAN", "starting_structure": "a calculated one from the Alexandria database"}, "values": {"mean_charges_e": {"Li": 0.9, "Bi": 1.43, "Ta": 2.23, "S": -1.0}, "mean_basin_volumes_Å3": {"Li": 3.8, "Bi": 23.0, "Ta": 12.2, "S": 28.7}}, "ground_state": {"method": "r²SCAN", "program": "our DFT code", "energy_above_hull_meV_per_atom": 29, "magnetic_order": "none"}, "run_times": {"this_property": ["Our DFT code, r²SCAN single point with Bader charges (10 atoms, 196 k-points): 25 s on 4 vCPUs (Intel Xeon)."]}}